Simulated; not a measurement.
{"formula": "YRuSi2", "space_group": "P2_1/m", "property": "orbital make-up of the electronic states", "method": {"name": "r²SCAN, with Löwdin's projections of the states", "program": "our DFT code", "known_error": "In our tests on 61 crystals, our DFT code and VASP agreed within 0.05 eV on a centre and 1 point on a share nine times in ten, but another choice of orbitals often changes a share by 10 to 60% of itself, and typically moves a centre by 0.1 eV, or by 0.3 for an early metal's d and 0.7 for a metal's p."}, "notes": ["Our DFT code projects the states on free atoms' orbitals, made orthogonal by Löwdin's method, and our own script averages over energy, so counts and shares are approximate.", "A shell's centre is the mean energy of the middle 80% of its filled states, over all its element's atoms, and its marks are the means around their 10% and 90% points. Its count includes its share of the bonds, so a formally empty shell has one too.", "Energies are from the Fermi level, and states are counted down to −12 eV, or −17 for Y 4d and Si 3p. A shell may have gaps between its marks, so its centre is a mean and needn't be a level. Weight in a distant band can pull a mark far out, and the centre too.", "Densities of states are of both spins, and are converged to about 5%, except beside narrow peaks and in dips. Those at the Fermi level are averaged over about 0.1 eV, so beside a steep edge they take in its tail.", "The rest of the states lies in shells that aren't named, such as most elements' outer s, or in no orbital, as between the atoms. Most metals' empty p shells aren't projected on, so their neighbours' counts and shares take in part of that weight.", "The d shell of Y is wide enough to take in part of the neighbours' states, so its weight in the filled states and at the Fermi level can be too high."], "structure": {"cell": {"a": 4.412, "b": 4.004, "c": 8.159, "beta": 101.67}, "sites": [["Y", "2e", 0.0834, 0.25, 0.2017], ["Ru", "2e", 0.3832, 0.25, 0.6148], ["Si", "2e", 0.4663, 0.25, 0.909], ["Si", "2e", 0.8354, 0.25, 0.5093]], "relaxed_in": "r²SCAN", "starting_structure": "a calculated one, made by putting other elements into a structure from the Materials Project or the Crystallography Open Database and relaxing it with the learned potential PET-OMat"}, "values": {"filled_shells": {"Y 4d": {"electrons_per_atom": 2.1, "centre_eV": -2.62, "lower_mark_eV": -7.8, "upper_mark_eV": -0.4}, "Ru 4d": {"electrons_per_atom": 7.6, "centre_eV": -2.94, "lower_mark_eV": -5.6, "upper_mark_eV": -1.0}, "Si 3p": {"electrons_per_atom": 2.8, "centre_eV": -3.82, "lower_mark_eV": -7.4, "upper_mark_eV": -1.3}}, "states_at_the_fermi_level_per_eV_per_atom": 0.37, "mean_states_per_eV_per_atom_in_ranges_from_the_fermi_level": {"−1.5 to 0 eV": 0.53, "−0.3 to 0 eV": 0.38, "0 to 0.3 eV": 0.31, "0 to 1.5 eV": 0.42}, "shares_at_the_fermi_level_percent": {"Y 4d": 37, "Ru 4d": 26, "Si 3p": 26, "the rest": 11}, "states_at_the_fermi_level_per_eV_per_atom_of_its_element": {"Y 4d": 0.56, "Ru 4d": 0.39, "Si 3p": 0.19}}, "ground_state": {"method": "r²SCAN", "program": "our DFT code", "energy_above_hull_meV_per_atom": 0, "magnetic_order": "none"}, "notes_on_the_results": {"notes": ["Within 1.5 eV of the Fermi level the density of states, per eV and atom and averaged over about 0.1 eV, is highest (0.71) at −1.05 eV. Within 1.5 eV of the Fermi level it is lowest (0.21) at +0.80 eV."]}, "run_times": {"this_property": ["Our DFT code, r²SCAN single point with density of states (8 atoms, 360 k-points, 2,160-point k-mesh for the density of states): 26 s on 16 vCPUs (AMD EPYC)."]}}